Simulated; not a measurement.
{"formula": "La(CN2)F", "space_group": "P2_1/m", "property": "effective masses", "method": {"name": "r²SCAN without spin–orbit coupling or phonons, as the bare bands' conductivity masses, averaged over each edge's carriers at 300 K", "program": "The DFT code and BoltzTraP2 26.3.1", "known_error": "In our tests against HSE06 with spin–orbit coupling, r²SCAN's mean masses were 8% off for the electrons of 12 semiconductors and 13% off for the holes of nine, which were mostly too light."}, "notes": ["A carrier's mass is the harmonic mean over directions.", "The distance to the next band is the least at one k-point, among the states within 0.1 eV of the edge.", "Coordinates of k are in the reciprocal axes of the conventional cell.", "The remaining notes are on the crystal's structure and ground state.", "The gap in r²SCAN is typically 20 to 30% too narrow, by our tests."], "structure": {"cell": {"a": 5.4, "b": 3.984, "c": 6.476, "beta": 104.59}, "sites": [["La", "2e", 0.1846, 0.25, 0.2976], ["C", "2e", 0.3377, 0.25, 0.8173], ["N", "2e", 0.1526, 0.25, 0.8951], ["N", "2e", 0.5126, 0.25, 0.7278], ["F", "2e", 0.84, 0.25, 0.4739]], "relaxed_in": "r²SCAN", "starting_structure": "a calculated one from the Alexandria database"}, "values": {"electron_mass_mₑ": 1.5, "electron_masses_by_direction_mₑ": {"at 2° from a": 1.3, "along b": 1.4, "at 2° from the normal to the ab plane": 1.9}, "electron_density_of_states_mass_mₑ": 1.4, "effective_density_of_conduction_states_at_300_K_per_cm3": 4.3e+19, "conduction_bottom_at": "zone-boundary point k = (0.5, 0, 0)", "distance_to_the_next_conduction_band_eV": 0.51, "hole_mass_mₑ": 1.1, "hole_masses_by_direction_mₑ": {"at 13° from [10−1]": 0.62, "at 21° from the normal to the bc plane": 1.4, "along b": 3.2}, "hole_density_of_states_mass_mₑ": 1.3, "effective_density_of_valence_states_at_300_K_per_cm3": 3.9e+19, "valence_top_at": "zone-boundary point k = (0.5, 0, −0.5)", "distance_to_the_next_valence_band_eV": 0.1}, "ground_state": {"method": "r²SCAN", "program": "dft", "energy_above_hull_meV_per_atom": 0, "magnetic_order": "none"}, "run_times": {"this_property": ["r²SCAN single point with band energies (10 atoms, 72 k-points, bands at 116 k-points): 13 s on 4 vCPUs (AMD EPYC).", "r²SCAN single point with band energies, 4 runs (10 atoms, 72 k-points): from 7 s (bands at 260 k-points) to 11 s (bands at 320 k-points) on 16 vCPUs (AMD EPYC), summing to 34 s.", "BoltzTraP2, band interpolation and Boltzmann transport (10 atoms, 4 bands, 626 irreducible k-points): 7 s on 4 vCPUs (Intel Xeon).", "Together these used 10 vCPU-minutes."]}}